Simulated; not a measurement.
{"formula": "TlPr(SeO4)2", "space_group": "R-3", "property": "relaxed structure and formation energy", "method": {"name": "r²SCAN", "program": "our DFT code", "known_error": "On compounds of trivalent lanthanides with 4f in the core in our tests, it missed measured volumes by 1.5% and five formation enthalpies by 0.1 eV per atom on average. Its competing phases and elements may have used any of our builds. Put on one zero, their energies agreed within 0.13 meV per atom in nine of ten, but about one magnetic run in fifty ended in another state."}, "notes": ["A learned potential took the relaxation's first steps, and DFT finished it. No distortion of lower symmetry was looked for, except any that an order of spins or orbitals brings, so the crystal may be unstable against one.", "The values with spin–orbit coupling rest on a further run, with no atom moved. All the others leave it out. In our tests on six compounds, our DFT code and VASP differed by 0.01 eV per atom on average in the coupling's effect on the formation energy.", "The hull is built from a list of measured and predicted phases of these elements, in the same method. Most of those were relaxed by a learned potential and then loosely by DFT, which in a few left the potential's cell as it was.", "A label such as O1 counts that element's sites, in the structure's order.", "Our list of phases has no other structure of this formula, so none was compared.", "Pr is calculated as trivalent, with its 4f electrons held in the core, so their moment and levels are left out. Its PAW file is pslibrary's, regenerated with an added f projector that was set by agreement with VASP.", "Holding 4f in the core leaves false steps in formation energy from one lanthanide to the next. In our tests against measurement, and relative to La₂O₃, the sesquioxides in plain r²SCAN are bound too weakly by 0.4 eV for each Pr, 0.25 for Nd and 0.1 for Sm, and too strongly by up to 0.1 for Tb to Er and 0.2 for Tm. Gd's and Lu's, with 4f in the valence, are 0.15 and 0.2 too weak on that scale. The steps are smaller in alloys. The energy above the hull mostly cancels these steps. A frozen 4f shell overstates the lanthanides' contraction. In our r²SCAN tests against measured cells, insulators' volumes were typically 2% too large with Pr or Nd and 1 to 2% too small with Dy to Tm, against 0.5% too large with Y, La or Lu. Pr's filled 4f level can really lie above the anions' bands, and narrow the gap greatly. Pr₂O₃'s measured optical gap is 3.9 eV (quoted by Boust et al., arXiv:2110.00400), while in our test HSE06 gave 5.3 with Pr's 4f shell frozen.", "The gap in r²SCAN is usually too narrow, unless a real 4f level lies inside it.", "Its values with spin–orbit coupling are our DFT code's without it, plus the changes that VASP finds in r²SCAN, since our DFT code can't add it with our PAW files that hold 4f electrons in the core."], "structure": {"cell": {"a": 5.425, "c": 23.721}, "sites": [["Tl", "3a", 0, 0, 0], ["Pr", "3b", 0, 0, 0.5], ["Se", "6c", 0, 0, 0.2515], ["O", "6c", 0, 0, 0.3196], ["O", "18f", 0.0024, 0.2859, 0.2262]], "relaxed_in": "r²SCAN", "before_relaxation": {"source": "a calculated one from the Alexandria database", "space_group": "R-3", "cell": {"a": 5.485, "c": 25.621}, "sites": [["Tl", "3a", 0, 0, 0], ["Pr", "3b", 0, 0, 0.5], ["Se", "6c", 0, 0, 0.2463], ["O", "6c", 0, 0, 0.3106], ["O", "18f", 0.0132, 0.2931, 0.223]]}}, "values": {"formation_energy_eV_per_atom": -1.45, "energy_above_hull_meV_per_atom": 0, "band_gap_eV": 4.76, "gap_is_direct": false, "least_direct_gap_eV": 4.77, "density_g_per_cm3": 5.2, "volume_Å3_per_atom": 16.79, "magnetic_order_without_4f_moments": "none", "formation_energy_with_spin_orbit_eV_per_atom": -1.433, "band_gap_with_spin_orbit_eV": 4.72, "least_direct_gap_with_spin_orbit_eV": 4.73, "dimensions_of_bonding": 3, "is_polar": false, "nearest_neighbours_Å": {"Se–O": 1.62, "Pr–O": 2.4, "Tl–O": 3.15}, "neighbours": {"Tl": "12 O (6 at 3.15 and 6 at 3.21 Å) [TlO₁₂ cuboctahedron]", "Pr": "6 O at 2.40 Å [PrO₆ octahedron]", "Se": "4 O (1 at 1.62 and 3 at 1.66 Å) [SeO₄ tetrahedron]", "O1": "1 Se at 1.62 Å and 3 Tl at 3.15 Å", "O2": "1 Se at 1.66 Å, 1 Pr at 2.40 Å and 1 Tl at 3.21 Å"}, "lowest_mixture_of_other_formulas": [{"formula": "Pr2(SeO3)3", "space_group": "P2_1/c", "share_of_atoms": 0.583, "formation_energy_eV_per_atom": -1.995, "structure_is_from": "the Materials Project"}, {"formula": "TlSeO4", "space_group": "R-3", "share_of_atoms": 0.25, "formation_energy_eV_per_atom": -0.776, "structure_is_by_analogy": true}, {"formula": "Tl2O3", "space_group": "Ia-3", "share_of_atoms": 0.104, "formation_energy_eV_per_atom": -0.783, "structure_is_from": "the Materials Project"}, {"formula": "O2", "space_group": "C2/m", "share_of_atoms": 0.062, "formation_energy_eV_per_atom": -0.028, "structure_is_from": "the Materials Project"}], "energy_above_that_mixture_meV_per_atom": -9}, "notes_on_the_results": {"notes": ["Through its 12 O, Tl shares edges with 6 Tl and 6 Se, and corners with 6 Pr. Through its 6 O, Pr shares corners with 6 Tl and 6 Se. Through its 4 O, Se shares edges with 3 Tl, and corners with 3 Pr.", "The formation energy is relative to hcp Tl, double hcp Pr, trigonal Se and O₂ molecules.", "No moments survive from a start with parallel spins.", "The band gap is indirect, from a point near k = (0.02, 0.42, 0.29) to the zone-boundary point k = (0.5, 0, 0.5). At their nearest, the two edges' k-points lie 0.23 Å⁻¹ apart. The least direct gap lies at the zone-boundary point k = (0.5, 0, 0.5). Here k is in the reciprocal axes of the conventional cell.", "In VASP's r²SCAN, the gap with spin–orbit coupling is 4.72 eV, against 4.76 eV without it."]}, "run_times": {"relaxation_and_ground_state": ["The learned potential PET-OMat, first guess at the structure, which DFT may not use (12 atoms): 13 s on 4 vCPUs (AMD EPYC).", "Our DFT code, r²SCAN single point (12 atoms, 49 k-points, spin-polarised): 13 s on 4 vCPUs (Intel Xeon).", "Our DFT code, r²SCAN relaxation, 2 runs (12 atoms, 49 k-points): 11 s (2 steps) and 21 s (10 steps) on 4 vCPUs (Intel Xeon).", "Our DFT code, r²SCAN relaxation (12 atoms, 196 k-points, 2 steps): 9 s on 16 vCPUs (Intel Xeon).", "Our DFT code, r²SCAN single point with band energies, 2 runs (12 atoms, 49 k-points): 8 s (bands at 15 k-points) and 15 s (bands at 48 k-points) on 4 vCPUs (Intel Xeon)."]}}